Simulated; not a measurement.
{"formula": "Ca3PdGa3Sn2", "space_group": "P-62m", "property": "plasma frequency and Fermi velocity", "method": {"name": "r²SCAN", "program": "The DFT code and BoltzTraP2 26.3.1", "known_error": "In our tests on 28 metals, its plasma frequencies missed the measured ones by 13% in the median and were mostly too high, most of all in the magnets Fe and FeSn, at 1.7 and 2.6 times the measured."}, "notes": ["BoltzTraP2 interpolated the bands from 555 irreducible k-points. The sums over the Fermi surface are at 300 K, without spin–orbit coupling. The plasma frequency is Drude's, unscreened. All electrons are taken to have one mean free path λ, which isn't calculated. Correlations that make electrons heavier are left out."], "structure": {"cell": {"a": 7.212, "c": 4.529}, "sites": [["Ca", "3f", 0.4054, 0, 0], ["Pd", "1a", 0, 0, 0], ["Ga", "3g", 0.778, 0, 0.5], ["Sn", "2d", "1/3", "2/3", 0.5]], "relaxed_in": "r²SCAN", "starting_structure": "a calculated one from the Alexandria database"}, "values": {"plasma_frequency_eV": 3.71, "rms_fermi_velocity_1e5_m_per_s": 6.37, "resistivity_times_mean_free_path_1e-16_ohm_m2": 24.1, "lowest_plasma_frequency_eV": 3.33, "highest_plasma_frequency_eV": 3.89, "resistivity_times_mean_free_path_along_best_axis_1e-16_ohm_m2": 23.5, "resistivity_times_mean_free_path_along_worst_axis_1e-16_ohm_m2": 25.6}, "ground_state": {"method": "r²SCAN", "program": "dft", "energy_above_hull_meV_per_atom": 70, "magnetic_order": "none"}, "notes_on_the_results": {"notes": ["The plasma frequency is 3.89 eV in the ab plane and 3.33 along c, with a root mean square of 3.71. On their own k-mesh, these sums have 0.29 states per eV and atom at the Fermi level.", "The resistivity times λ is 23.5 × 10⁻¹⁶ Ω m² in the ab plane and 25.6 along c, with a harmonic mean of 24.1."]}, "run_times": {"this_property": ["r²SCAN single point with band energies, 2 runs (9 atoms, 324 k-points): 23 s (bands at 48 k-points) and 42 s (bands at 96 k-points) on 4 vCPUs (AMD EPYC).", "r²SCAN single point with band energies, 5 runs (9 atoms, 324 k-points): from 13 s (bands at 231 k-points) to 26 s (bands at 555 k-points) on 16 vCPUs (AMD EPYC), summing to 1.8 min.", "BoltzTraP2, band interpolation and Boltzmann transport, 4 runs (9 atoms, 4 bands): from 5 s (48 irreducible k-points) to 7 s (555 irreducible k-points) on 4 vCPUs (Intel Xeon), summing to 24 s.", "Together these used 34 vCPU-minutes."]}}